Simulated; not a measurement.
{"formula": "HfIr", "space_group": "P2_1/m", "property": "relaxed structure and formation energy", "method": {"name": "r²SCAN", "program": "dft", "known_error": "On alloys and other crystals with few anions or none in our tests, it missed measured formation enthalpies by 0.05 eV per atom and volumes by 1.5% on average. Its competing phases and elements may have used any of our builds. Put on one zero, their energies agreed within 0.13 meV per atom in nine of ten, but about one magnetic run in fifty ended in another state."}, "notes": ["A learned potential took the relaxation's first steps, and DFT finished it. No distortion of lower symmetry was looked for, except any that an order of spins or orbitals brings, so the crystal may be unstable against one.", "The values with spin–orbit coupling rest on a further run, with no atom moved. All the others leave it out.", "The hull is built from a list of measured and predicted phases of these elements, in the same method. Most of those were relaxed by a learned potential and then loosely by DFT, which in a few left the potential's cell as it was.", "In our tests the cohesive energies of 22 transition metals missed by 0.4 eV per atom on average, and a compound carries its elements' errors in proportion.", "The states at the Fermi level are averaged over about 0.1 eV.", "The formation energy is relative to hcp Hf and fcc Ir."], "structure": {"cell": {"a": 3.098, "b": 4.53, "c": 5.105, "beta": 100.01}, "sites": [["Hf", "2e", 0.0909, 0.25, 0.2797], ["Ir", "2e", 0.4386, 0.25, 0.8091]], "relaxed_in": "r²SCAN", "before_relaxation": {"source": "a calculated one from the Materials Project", "space_group": "P2_1/m", "cell": {"a": 3.169, "b": 4.483, "c": 5.302, "beta": 106.38}, "sites": [["Hf", "2e", 0.1376, 0.25, 0.2867], ["Ir", "2e", 0.413, 0.25, 0.8159]]}}, "values": {"formation_energy_eV_per_atom": -1.003, "energy_above_hull_meV_per_atom": 50, "cohesive_energy_eV_per_atom": 7.75, "band_gap_eV": 0.0, "states_at_fermi_level_per_eV_per_atom": 0.42, "unenhanced_sommerfeld_coefficient_mJ_per_K2_per_mol_of_atoms": 0.99, "density_g_per_cm3": 17.45, "volume_Å3_per_atom": 17.63, "magnetic_order": "none", "formation_energy_with_spin_orbit_eV_per_atom": -1.001, "band_gap_with_spin_orbit_eV": 0.0, "states_at_fermi_level_with_spin_orbit_per_eV_per_atom": 0.42, "dimensions_of_bonding": 3, "is_polar": false, "nearest_neighbours_Å": {"Hf–Ir": 2.73}, "neighbours": {"Hf": "7 Ir at 2.73 to 2.86 Å and 4 Hf (2 at 3.10 and 2 at 3.31 Å)", "Ir": "7 Hf at 2.73 to 2.86 Å and 4 Ir (2 at 2.97 and 2 at 3.10 Å)"}, "lowest_mixture_of_other_formulas": [{"formula": "Hf3Ir5", "space_group": "Cmmm", "share_of_atoms": 0.5, "formation_energy_eV_per_atom": -0.94, "structure_is_from": "Alexandria"}, {"formula": "Hf5Ir3", "space_group": "P6_122", "share_of_atoms": 0.5, "formation_energy_eV_per_atom": -0.868, "structure_is_from": "the Materials Project"}], "energy_above_that_mixture_meV_per_atom": -99}, "measured": ["Measured on HfIr (phase not stated): formation enthalpy -196.1 kJ/mol (crystal structure not reported)."], "notes_on_the_results": {"notes": ["The crystal lies 50 meV per atom above another structure of this formula, one built by analogy with a form of ZrIr, in space group Cmcm. That structure has a formation energy of −1.053 eV per atom and 17.8 Å³ per atom, and is listed with 8 atoms in its primitive cell. On its own mesh of k-points, that structure's gap is zero in r²SCAN.", "No lower state came from starting with parallel spins."]}, "run_times": {"relaxation_and_ground_state": ["r²SCAN single point, 4 runs (4 atoms): from 5 s (144 k-points, spin-polarised) to 9 s (440 k-points, spin-polarised, light settings) on 4 vCPUs, summing to 27 s.", "r²SCAN relaxation (4 atoms, 546 k-points, 10 steps): 14 s on 16 vCPUs (Intel Xeon 6975P-C).", "r²SCAN relaxation (4 atoms, 546 k-points, 2 steps): 15 s on 4 vCPUs (Intel Xeon 6975P-C).", "r²SCAN relaxation (4 atoms, 3,060 k-points, 6 steps): 4 s on one H100 GPU.", "r²SCAN single point with band energies (4 atoms, 600 k-points, bands at 816 k-points): 15 s on 4 vCPUs (Intel Xeon 6975P-C).", "r²SCAN single point with density of states (4 atoms, 2,052 k-points): 21 s on 4 vCPUs (AMD EPYC).", "r²SCAN+SOC single point with density of states (4 atoms, 2,052 k-points): 29 s on 16 vCPUs (AMD EPYC).", "Together these used 17 vCPU-minutes and 4 s of an H100."]}}